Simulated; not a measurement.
{"material": "Hf₅Ge₃ on AlP(001)", "family": "metallic compounds on III–V and II–VI semiconductors", "design": {"semiconductor": "AlP", "face": "(001)", "contact": "Hf5Ge3"}, "name": "Hf₅Ge₃ on AlP(001)", "semiconductor": "AlP", "semiconductor_face": "(001)", "contact": "Hf5Ge3", "contact_structure": "Mn₅Si₃ type", "contact_space_group": "P6_3/mcm", "spin": "none, so any magnetic order is left out", "terminating_element": null, "segregated_element": null, "method": "Periodic cells of alternating semiconductor and contact, each with two interfaces and its own orientation of the contact, which takes the strain. The learned potential PET-MAD chose each cell's endings and arrangement. Our DFT code then relaxed all but the semiconductor's middle in r²SCAN (PAW, 480 eV). A barrier joins r²SCAN's Fermi level to the bulk's HSE06 band edges through the electrostatic potential in that middle, with spin–orbit coupling in the valence edge. It and the interface energy are means of the cell's two interfaces. The interface energy is against the bulk semiconductor and the strained contact, whose strain energy is the learned potential's, at the chemical potentials given, which are in the middle of any range that is left free, and against the pure element for any added atoms. That with no reservoir has each cell at the potentials that favour it least, of those that the two crystals allow. A relaxation has settled once its forces are under 0.12 eV/Å and the next step promises under 0.03 eV, or once they are under 0.35 eV/Å and two steps have gained under 0.03 eV.", "check_against_measurements": {"summary": "This method failed its comparison with measurements on such contacts. Against 47 published barriers of cleanly laid contacts on III–V crystals, nearly all pure metals and two on an antimony-covered face, it was 0.30 eV off (root mean square), and 0.19 eV too low on average. The difference between two contacts on one crystal was 0.22 eV off, which is worse than the 0.17 eV of predicting none, though the difference between two semiconductors under one metal did beat that. These compounds, the ordered alloys and interface energies are unchecked. So these values are this method's, and aren't known to be a real contact's.", "properties": {}}, "notes": ["every interface is clean and at 0 K; the search lets the outer 3 to 4 Å of each crystal mix, which for a reactive metal can take up most or all of the contact, as that may be only 11 Å thick", "the search is short and can miss the lowest arrangement, and the barriers have no image lowering or band bending", "the k-mesh is shifted to leave out the zone's centre, so states at a band's very edge aren't sampled; a negative barrier means that the Fermi level lies in the band, and its size is rough", "VASP supplied the band edges' small steps from the k-mesh to the true extrema, and the spin–orbit shift"], "caution": "Some of these results are doubtful; see the notes after them.", "electron_barrier_eV": 0.5, "hole_barrier_eV": 1.76, "hse06_band_gap_eV": 2.26, "interface_energy_J_per_m2": 0.66, "interface_energy_with_no_reservoir_J_per_m2": 1.49, "values_are": "means over the cells", "cells_without_a_result": 0, "barrier_standard_error_eV": 0.1, "barrier_standard_error_is": "from the 0.14 eV by which such a contact's cells usually scatter", "chemical_potentials_against_the_elements_eV": {"Al": -0.75, "P": -0.75, "Hf": -0.59, "Ge": -0.98}, "cells": [{"contact_face": "(10-10)", "contact_strains_percent": [4.9, -2.8], "area_angstrom2": 89.8, "formula": "Al54Ge21Hf41P61", "electron_barrier_eV": 0.47, "hole_barrier_eV": 1.79, "interface_energy_J_per_m2": 0.54, "k_mesh": [4, 2, 1], "largest_force_eV_per_angstrom": 0.052, "relaxation_settled": true, "thickest_mixed_layer_angstrom": 0.4, "contact_atoms": 62, "contact_atoms_over_3.6_angstrom_from_the_semiconductors": 35, "structure_from_the_learned_potential": {"lattice_angstrom": [[7.738, 0.0, 0.0], [0.0, 11.608, 0.0], [1.718, -4.824, 39.109]], "species": ["Hf", "Hf", "Hf", "Hf", "Ge", "Ge", "Ge", "Ge", "Ge", "Ge", "Ge", "Ge", "Hf", "Hf", "Hf", "Hf", "Hf", "Hf", "Hf", "Hf", "Hf", "P", "P", "P", "P", "P", "P", "Al", "Al", "Al", "Al", "Al", "Al", "P", "P", "P", "P", "P", "P", "Al", "Al", "Al", "Al", "Al", "Al", "P", "P", "P", "P", "P", "P", "Al", "Al", "Al", "Al", "Al", "Al", "P", "P", "P", "P", "P", "P", "Al", "Al", "Al", "Al", "Al", "Al", "P", "P", "P", "P", "P", "P", "Al", "Al", "Al", "Al", "Al", "Al", "P", "P", "P", "P", "P", "P", "Al", "Al", "Al", "Al", "Al", "Al", "P", "P", "P", "P", "P", "P", "Al", "Al", "Al", "Al", "Al", "Al", "P", "P", "P", "P", "P", "P", "Al", "Al", "Al", "Al", "Al", "Al", "P", "P", "P", "P", "P", "P", "Al", "Al", "Al", "Al", "Al", "Al", "P", "P", "P", "P", "Hf", "Hf", "Hf", "Ge", "P", "P", "Hf", "P", "Hf", "Hf", "Hf", "Hf", "Hf", "Hf", "Hf", "Hf", "Ge", "Ge", "Ge", "Ge", "Ge", "Ge", "Ge", "Ge", "Hf", "Hf", "Hf", "Hf", "Hf", "Hf", "Hf", "Hf", "Hf", "Hf", "Ge", "Ge", "Ge", "Ge", "Hf", "Hf", "Hf", "Hf", "Hf", "Hf"], "cartesian_positions_angstrom": [[5.815, 6.195, -17.687], [5.83, 3.309, -17.66], [5.827, 0.353, -17.637], [5.816, 9.059, -17.647], [3.503, 1.828, -17.299], [0.474, 4.755, -17.301], [3.406, 7.634, -17.271], [0.451, 10.513, -17.229], [7.373, 1.848, -15.844], [7.388, 7.61, -15.771], [4.318, 4.759, -15.723], [4.319, 10.518, -15.694], [1.981, 3.259, -15.458], [1.982, 0.423, -15.433], [1.945, 9.128, -15.26], [1.951, 6.15, -15.256], [4.703, 7.609, -14.88], [6.888, 4.918, -14.857], [4.911, 1.852, -14.823], [6.84, 10.276, -14.721], [7.726, 1.878, -13.234], [2.41, 7.664, -13.18], [1.556, 4.139, -13.107], [1.548, 11.239, -13.059], [6.199, 8.034, -12.97], [5.68, 3.672, -12.965], [5.675, 0.112, -12.934], [3.643, 3.928, -11.742], [0.408, 7.747, -11.733], [3.63, 11.554, -11.717], [4.182, 7.802, -11.636], [7.534, 4.063, -11.495], [7.524, 11.355, -11.451], [3.72, 1.945, -10.397], [7.725, 1.918, -10.34], [3.92, 5.826, -10.318], [3.882, 9.699, -10.258], [0.041, 5.936, -10.196], [0.059, 9.511, -10.128], [5.711, 1.931, -9.006], [1.903, 1.938, -8.902], [2.011, 5.82, -8.879], [5.8, 5.823, -8.872], [5.794, 9.647, -8.851], [2.001, 9.678, -8.816], [5.804, 3.841, -7.578], [5.805, 0.026, -7.57], [1.942, 3.87, -7.54], [1.941, 0.026, -7.51], [1.953, 7.731, -7.493], [5.773, 7.73, -7.487], [3.884, 0.008, -6.151], [3.879, 3.865, -6.16], [3.862, 7.736, -6.114], [-0.008, 0.008, -6.156], [-0.004, 3.866, -6.165], [-0.003, 7.736, -6.144], [3.869, 1.935, -4.788], [3.869, 5.804, -4.788], [3.869, 9.673, -4.788], [0.0, 1.935, -4.788], [0.0, 5.804, -4.788], [0.0, 9.673, -4.788], [5.804, 9.673, -3.42], [5.804, 1.935, -3.42], [5.804, 5.804, -3.42], [1.935, 9.673, -3.42], [1.935, 1.935, -3.42], [1.935, 5.804, -3.42], [5.804, 11.608, -2.052], [5.804, 3.869, -2.052], [5.804, 7.738, -2.052], [1.935, 11.608, -2.052], [1.935, 3.869, -2.052], [1.935, 7.738, -2.052], [0.0, 7.738, -0.684], [0.0, 0.0, -0.684], [0.0, 3.869, -0.684], [3.869, 7.738, -0.684], [3.869, 0.0, -0.684], [3.869, 3.869, -0.684], [0.0, 9.673, 0.684], [0.0, 1.935, 0.684], [0.0, 5.804, 0.684], [3.869, 9.673, 0.684], [3.869, 1.935, 0.684], [3.869, 5.804, 0.684], [1.935, 5.804, 2.052], [1.935, 9.673, 2.052], [1.935, 1.935, 2.052], [5.804, 5.804, 2.052], [5.804, 9.673, 2.052], [5.804, 1.935, 2.052], [1.935, 7.738, 3.42], [1.935, 11.608, 3.42], [1.935, 3.869, 3.42], [5.804, 7.738, 3.42], [5.804, 11.608, 3.42], [5.804, 3.869, 3.42], [3.869, 3.869, 4.788], [3.869, 7.738, 4.788], [3.869, 0.0, 4.788], [7.738, 3.869, 4.788], [7.738, 7.738, 4.788], [7.738, 0.0, 4.788], [3.822, 5.801, 6.164], [3.851, 9.685, 6.146], [3.848, 1.918, 6.145], [7.829, 5.801, 6.18], [7.721, 9.689, 6.212], [7.715, 1.928, 6.17], [5.819, 5.805, 7.398], [1.923, 1.919, 7.502], [5.762, 1.834, 7.511], [1.962, 9.644, 7.537], [5.732, 9.782, 7.546], [1.969, 5.79, 7.708], [5.855, 3.804, 8.697], [5.868, 7.79, 8.704], [1.828, 11.591, 8.844], [2.165, 7.821, 9.085], [2.168, 3.726, 9.094], [5.454, 0.042, 9.099], [0.06, 4.54, 9.726], [0.062, 7.051, 9.755], [7.592, 11.596, 10.046], [4.212, 7.228, 10.231], [4.208, 4.352, 10.239], [3.25, 0.962, 10.464], [7.593, 9.947, 11.837], [7.645, 1.474, 11.88], [7.405, 4.398, 12.041], [7.384, 7.083, 12.075], [1.855, 3.121, 12.069], [5.587, 11.458, 12.201], [1.803, 8.402, 12.232], [4.508, 8.624, 12.313], [4.432, 2.965, 12.342], [2.986, 11.22, 12.398], [5.292, 5.722, 12.451], [2.698, 5.777, 12.518], [0.834, 11.517, 13.818], [6.51, 2.775, 13.884], [6.565, 8.665, 13.983], [0.691, 5.705, 14.061], [3.663, 1.343, 14.43], [3.607, 4.257, 14.594], [3.699, 10.039, 14.577], [3.629, 7.162, 14.626], [1.303, 2.779, 14.878], [6.041, 11.517, 14.902], [1.327, 8.622, 14.96], [5.94, 5.71, 15.078], [2.131, 5.691, 16.499], [2.169, 11.538, 16.391], [5.16, 2.752, 16.409], [5.181, 8.622, 16.468], [7.529, 7.163, 16.856], [7.542, 1.352, 16.787], [7.514, 4.24, 16.828], [7.552, 10.07, 16.812], [4.617, 5.692, 17.482], [4.665, 11.521, 17.374], [2.658, 2.774, 17.369], [2.674, 8.632, 17.42], [1.764, 5.694, 19.177], [1.787, 11.538, 19.105], [6.723, 5.699, 19.155], [6.733, 11.511, 19.11], [0.603, 2.808, 19.113], [0.615, 8.616, 19.147], [5.545, 2.788, 19.133], [5.577, 8.613, 19.14], [4.669, 5.676, 20.892], [4.685, 11.552, 20.851], [2.671, 2.81, 20.829], [2.71, 8.609, 20.843]]}, "structure_relaxed_in_r2scan": {"lattice_angstrom": [[7.738, 0.0, 0.0], [0.0, 11.608, 0.0], [1.756, -4.859, 39.194]], "species": ["Hf", "Hf", "Hf", "Hf", "Ge", "Ge", "Ge", "Ge", "Ge", "Ge", "Ge", "Ge", "Hf", "Hf", "Hf", "Hf", "Hf", "Hf", "Hf", "Hf", "Hf", "P", "P", "P", "P", "P", "P", "Al", "Al", "Al", "Al", "Al", "Al", "P", "P", "P", "P", "P", "P", "Al", "Al", "Al", "Al", "Al", "Al", "P", "P", "P", "P", "P", "P", "Al", "Al", "Al", "Al", "Al", "Al", "P", "P", "P", "P", "P", "P", "Al", "Al", "Al", "Al", "Al", "Al", "P", "P", "P", "P", "P", "P", "Al", "Al", "Al", "Al", "Al", "Al", "P", "P", "P", "P", "P", "P", "Al", "Al", "Al", "Al", "Al", "Al", "P", "P", "P", "P", "P", "P", "Al", "Al", "Al", "Al", "Al", "Al", "P", "P", "P", "P", "P", "P", "Al", "Al", "Al", "Al", "Al", "Al", "P", "P", "P", "P", "P", "P", "Al", "Al", "Al", "Al", "Al", "Al", "P", "P", "P", "P", "Hf", "Hf", "Hf", "Ge", "P", "P", "Hf", "P", "Hf", "Hf", "Hf", "Hf", "Hf", "Hf", "Hf", "Hf", "Ge", "Ge", "Ge", "Ge", "Ge", "Ge", "Ge", "Ge", "Hf", "Hf", "Hf", "Hf", "Hf", "Hf", "Hf", "Hf", "Hf", "Hf", "Ge", "Ge", "Ge", "Ge", "Hf", "Hf", "Hf", "Hf", "Hf", "Hf"], "cartesian_positions_angstrom": [[5.758, 6.231, -17.727], [5.743, 3.35, -17.705], [5.773, 0.4, -17.674], [5.754, 9.103, -17.697], [3.438, 1.852, -17.355], [0.391, 4.765, -17.338], [3.336, 7.666, -17.321], [0.376, 10.551, -17.266], [7.303, 1.919, -15.908], [7.329, 7.648, -15.837], [4.25, 4.809, -15.759], [4.243, 10.549, -15.743], [1.916, 3.306, -15.511], [1.88, 0.458, -15.504], [1.876, 9.159, -15.243], [1.882, 6.194, -15.263], [4.666, 7.681, -14.96], [6.796, 4.958, -14.886], [4.858, 1.886, -14.818], [6.733, 10.269, -14.783], [7.872, 1.904, -13.303], [2.383, 7.684, -13.175], [1.586, 4.212, -13.146], [1.583, 11.198, -13.124], [6.131, 7.865, -12.963], [5.717, 3.668, -12.948], [5.719, 0.158, -12.936], [3.652, 3.925, -11.76], [0.369, 7.738, -11.761], [3.646, 11.55, -11.749], [4.168, 7.767, -11.632], [7.574, 4.055, -11.509], [7.576, 11.391, -11.488], [3.727, 1.937, -10.406], [7.745, 1.926, -10.345], [3.909, 5.805, -10.306], [3.885, 9.689, -10.277], [0.041, 5.93, -10.203], [0.046, 9.527, -10.174], [5.721, 1.93, -9.036], [1.912, 1.934, -8.914], [2.001, 5.81, -8.888], [5.802, 5.819, -8.887], [5.796, 9.647, -8.88], [1.991, 9.672, -8.858], [5.808, 3.836, -7.582], [5.806, 0.026, -7.58], [1.943, 3.864, -7.536], [1.94, 0.014, -7.523], [1.953, 7.733, -7.506], [5.784, 7.732, -7.498], [3.883, 0.006, -6.168], [3.883, 3.864, -6.171], [3.867, 7.736, -6.133], [-0.009, 0.007, -6.17], [-0.004, 3.864, -6.174], [0.002, 7.737, -6.155], [3.869, 1.935, -4.788], [3.869, 5.804, -4.788], [3.869, 9.673, -4.788], [0.0, 1.935, -4.788], [0.0, 5.804, -4.788], [0.0, 9.673, -4.788], [5.804, 9.673, -3.42], [5.804, 1.935, -3.42], [5.804, 5.804, -3.42], [1.935, 9.673, -3.42], [1.935, 1.935, -3.42], [1.935, 5.804, -3.42], [5.804, 11.608, -2.052], [5.804, 3.869, -2.052], [5.804, 7.738, -2.052], [1.935, 11.608, -2.052], [1.935, 3.869, -2.052], [1.935, 7.738, -2.052], [0.0, 7.738, -0.684], [0.0, 0.0, -0.684], [0.0, 3.869, -0.684], [3.869, 7.738, -0.684], [3.869, 0.0, -0.684], [3.869, 3.869, -0.684], [0.0, 9.673, 0.684], [0.0, 1.935, 0.684], [0.0, 5.804, 0.684], [3.869, 9.673, 0.684], [3.869, 1.935, 0.684], [3.869, 5.804, 0.684], [1.935, 5.804, 2.052], [1.935, 9.673, 2.052], [1.935, 1.935, 2.052], [5.804, 5.804, 2.052], [5.804, 9.673, 2.052], [5.804, 1.935, 2.052], [1.935, 7.738, 3.42], [1.935, 11.608, 3.42], [1.935, 3.869, 3.42], [5.804, 7.738, 3.42], [5.804, 11.608, 3.42], [5.804, 3.869, 3.42], [3.869, 3.869, 4.788], [3.869, 7.738, 4.788], [3.869, 0.0, 4.788], [7.738, 3.869, 4.788], [7.738, 7.738, 4.788], [7.738, 0.0, 4.788], [3.836, 5.803, 6.152], [3.862, 9.686, 6.148], [3.849, 1.916, 6.148], [7.818, 5.799, 6.178], [7.728, 9.688, 6.2], [7.706, 1.929, 6.163], [5.818, 5.801, 7.431], [1.91, 1.909, 7.506], [5.764, 1.847, 7.535], [1.964, 9.662, 7.546], [5.752, 9.788, 7.557], [1.977, 5.793, 7.676], [5.826, 3.811, 8.755], [5.861, 7.791, 8.734], [1.822, 11.6, 8.879], [2.171, 7.805, 9.043], [2.158, 3.751, 9.029], [5.513, 0.047, 9.096], [0.064, 4.511, 9.756], [0.071, 7.053, 9.753], [7.619, 11.617, 10.157], [4.18, 7.209, 10.252], [4.127, 4.348, 10.281], [3.383, 0.96, 10.371], [7.62, 9.924, 11.908], [7.561, 1.523, 11.98], [7.439, 4.477, 12.085], [7.4, 6.929, 12.081], [1.858, 3.048, 12.141], [5.599, 11.462, 12.236], [1.77, 8.278, 12.234], [4.445, 8.633, 12.329], [4.42, 3.018, 12.441], [2.986, 11.572, 12.474], [5.256, 5.716, 12.469], [2.697, 5.739, 12.552], [0.859, 11.527, 13.861], [6.471, 2.868, 13.957], [6.522, 8.586, 13.988], [0.736, 5.707, 14.143], [3.7, 1.402, 14.552], [3.583, 4.305, 14.682], [3.671, 10.106, 14.567], [3.602, 7.203, 14.666], [1.298, 2.782, 14.959], [6.034, 11.523, 14.956], [1.304, 8.68, 14.985], [5.932, 5.758, 15.102], [2.124, 5.772, 16.576], [2.14, 11.556, 16.451], [5.164, 2.856, 16.502], [5.172, 8.655, 16.479], [7.514, 7.196, 16.897], [7.509, 1.379, 16.845], [7.522, 4.282, 16.891], [7.537, 10.092, 16.86], [4.605, 5.763, 17.523], [4.649, 11.542, 17.399], [2.658, 2.832, 17.442], [2.675, 8.697, 17.444], [1.709, 5.681, 19.238], [1.73, 11.567, 19.165], [6.686, 5.727, 19.199], [6.688, 11.526, 19.156], [0.598, 2.82, 19.167], [0.621, 8.63, 19.191], [5.563, 2.81, 19.193], [5.6, 8.635, 19.17], [4.636, 5.676, 20.932], [4.644, 11.564, 20.888], [2.654, 2.808, 20.863], [2.682, 8.576, 20.903]]}}, {"contact_face": "(10-10)", "contact_strains_percent": [3.1, -1.1], "area_angstrom2": 89.8, "formula": "Al48Ge25Hf51P54", "electron_barrier_eV": 0.53, "hole_barrier_eV": 1.73, "interface_energy_J_per_m2": 0.78, "rough_electron_barriers_at_the_semiconductors_upper_and_lower_faces_from_the_field_in_its_middle_eV": [0.68, 0.38], "depth_of_the_deepest_atom_whose_bonding_differs_from_the_bulks_angstrom": 3.5, "k_mesh": [6, 2, 1], "largest_force_eV_per_angstrom": 0.08, "relaxation_settled": true, "thickest_mixed_layer_angstrom": 1.8, "contact_atoms": 76, "contact_atoms_over_3.6_angstrom_from_the_semiconductors": 51, "structure_from_the_learned_potential": {"lattice_angstrom": [[3.869, 3.869, 0.0], [-11.608, 11.608, 0.0], [-5.773, 2.779, 39.254]], "species": ["Ge", "Ge", "Ge", "Ge", "Hf", "Hf", "Hf", "Hf", "Hf", "Hf", "Hf", "Hf", "P", "P", "P", "Ge", "Hf", "Hf", "Hf", "Hf", "P", "P", "Al", "Al", "Al", "Al", "Al", "P", "P", "Al", "P", "P", "P", "P", "Al", "Al", "Al", "Al", "Al", "Al", "P", "P", "P", "P", "P", "P", "Al", "Al", "Al", "Al", "Al", "Al", "P", "P", "P", "P", "P", "P", "Al", "Al", "Al", "Al", "Al", "Al", "P", "P", "P", "P", "P", "P", "Al", "Al", "Al", "Al", "Al", "Al", "P", "P", "P", "P", "P", "P", "Al", "Al", "Al", "Al", "Al", "Al", "P", "P", "P", "P", "P", "P", "Al", "Al", "Al", "Al", "Al", "Al", "P", "P", "P", "P", "P", "P", "Al", "Al", "Al", "Al", "Al", "Al", "Hf", "P", "P", "P", "P", "P", "P", "Hf", "P", "Hf", "Hf", "Hf", "Hf", "Hf", "Ge", "Hf", "Ge", "Ge", "Hf", "Ge", "Hf", "Hf", "Hf", "Hf", "Hf", "Hf", "Hf", "Hf", "Hf", "Hf", "Ge", "Ge", "Ge", "Ge", "Ge", "Ge", "Ge", "Ge", "Hf", "Hf", "Hf", "Hf", "Hf", "Hf", "Hf", "Hf", "Ge", "Ge", "Hf", "Hf", "Hf", "Hf", "Ge", "Ge", "Hf", "Hf", "Hf", "Hf", "Hf", "Hf", "Hf", "Hf", "Ge", "Ge", "Ge", "Ge"], "cartesian_positions_angstrom": [[-9.673, 10.467, -13.164], [-3.906, 4.603, -13.243], [0.316, 4.272, -13.157], [-5.456, 10.073, -13.22], [1.147, 1.581, -12.814], [3.048, 3.558, -12.8], [-2.74, 9.256, -12.932], [-4.681, 7.328, -12.913], [-2.029, 2.773, -12.229], [-7.845, 8.543, -12.26], [-7.232, 11.97, -12.178], [-1.626, 6.042, -12.168], [-8.759, 13.521, -10.768], [-0.402, 1.356, -10.599], [-3.161, 7.724, -10.764], [-2.387, 10.923, -10.748], [-10.08, 11.046, -10.47], [-0.511, 8.855, -10.632], [0.867, 3.756, -10.51], [-5.013, 9.706, -10.519], [0.111, 6.315, -10.179], [-7.596, 10.214, -10.234], [-2.096, 5.877, -9.1], [-1.824, 2.098, -8.846], [-8.778, 13.412, -8.439], [-6.172, 12.972, -8.44], [-2.499, 9.943, -8.499], [-4.673, 11.168, -8.212], [-5.572, 7.945, -7.391], [-6.682, 9.984, -7.997], [-1.835, 7.812, -7.621], [1.818, 3.864, -7.663], [-9.902, 11.478, -7.635], [-1.854, 4.007, -7.516], [-3.648, 11.578, -6.093], [-7.878, 11.605, -6.312], [-3.821, 3.886, -6.169], [-3.679, 7.758, -6.104], [-0.109, 0.017, -6.174], [0.006, 3.873, -6.119], [-7.738, 9.673, -4.788], [-7.738, 13.542, -4.788], [-3.869, 5.804, -4.788], [-3.869, 9.673, -4.788], [0.0, 1.935, -4.788], [0.0, 5.804, -4.788], [-1.935, 9.673, -3.42], [-5.804, 9.673, -3.42], [1.935, 5.804, -3.42], [-1.935, 5.804, -3.42], [-5.804, 13.542, -3.42], [-9.673, 13.542, -3.42], [-5.804, 7.738, -2.052], [-5.804, 11.608, -2.052], [-1.935, 3.869, -2.052], [-1.935, 7.738, -2.052], [-9.673, 11.608, -2.052], [1.935, 3.869, -2.052], [-3.869, 3.869, -0.684], [-3.869, 7.738, -0.684], [0.0, 0.0, -0.684], [0.0, 3.869, -0.684], [-7.738, 7.738, -0.684], [-7.738, 11.608, -0.684], [-3.869, 5.804, 0.684], [-3.869, 9.673, 0.684], [0.0, 1.935, 0.684], [0.0, 5.804, 0.684], [-7.738, 9.673, 0.684], [-7.738, 13.542, 0.684], [1.935, 5.804, 2.052], [-1.935, 5.804, 2.052], [-5.804, 13.542, 2.052], [1.935, 1.935, 2.052], [-5.804, 5.804, 2.052], [-5.804, 9.673, 2.052], [-1.935, 3.869, 3.42], [-1.935, 7.738, 3.42], [-9.673, 11.608, 3.42], [1.935, 3.869, 3.42], [-5.804, 7.738, 3.42], [-5.804, 11.608, 3.42], [0.0, 0.0, 4.788], [0.0, 3.869, 4.788], [-7.738, 7.738, 4.788], [-7.738, 11.608, 4.788], [-3.869, 3.869, 4.788], [-3.869, 7.738, 4.788], [0.038, 1.94, 6.119], [0.016, 5.825, 6.164], [-7.731, 9.644, 6.19], [-7.749, 13.527, 6.165], [-3.87, 5.822, 6.151], [-3.912, 9.666, 6.201], [-5.804, 5.863, 7.496], [-1.869, 1.941, 7.478], [-5.819, 13.463, 7.531], [-1.935, 5.824, 7.511], [1.918, 1.959, 7.539], [-5.833, 9.593, 7.625], [-9.773, 11.58, 8.812], [-1.844, 3.88, 8.808], [-2.0, 7.807, 8.86], [-5.822, 11.53, 8.962], [1.953, 3.931, 8.918], [-5.852, 7.63, 9.128], [0.09, 7.106, 9.923], [-0.002, 4.598, 10.083], [-7.859, 11.583, 10.161], [-7.744, 15.389, 10.304], [-4.063, 11.356, 10.59], [-3.88, 7.899, 10.56], [-5.416, 5.498, 10.894], [-8.427, 13.446, 11.449], [-8.105, 9.713, 11.481], [-3.879, 3.964, 12.189], [0.059, 0.995, 12.52], [-0.193, 4.703, 12.517], [-5.331, 7.334, 12.675], [-2.63, 6.31, 12.668], [-5.592, 11.223, 12.777], [-6.396, 13.834, 12.856], [-3.735, 9.514, 13.144], [1.794, 3.184, 13.231], [-1.767, 2.794, 13.304], [-7.096, 8.939, 13.67], [-2.381, 7.895, 14.977], [-0.398, 5.789, 14.932], [-3.036, 4.674, 14.987], [-8.185, 13.565, 15.052], [0.688, 0.788, 15.038], [-8.816, 10.47, 15.141], [-5.036, 6.677, 15.097], [-6.104, 11.624, 15.194], [-1.503, 3.102, 16.649], [-7.3, 8.931, 16.843], [1.877, 3.585, 16.661], [-3.951, 9.408, 16.71], [-8.534, 12.058, 17.413], [-2.707, 6.254, 17.324], [-6.604, 13.998, 17.401], [-0.773, 8.187, 17.283], [0.041, 5.448, 17.601], [-5.775, 11.256, 17.8], [0.336, 1.276, 17.663], [-5.452, 7.052, 17.719], [-8.705, 14.173, 19.227], [-2.861, 8.35, 19.207], [-2.557, 4.154, 19.192], [-8.369, 9.968, 19.286], [0.168, 3.373, 19.55], [-5.602, 9.133, 19.616], [2.107, 5.3, 19.549], [-3.665, 11.074, 19.624], [-10.238, 11.835, 20.18], [-4.386, 5.997, 20.18], [-1.017, 6.489, 20.121], [-6.853, 12.32, 20.243], [0.491, 5.009, 21.869], [-5.295, 10.751, 21.898], [2.526, 2.96, 21.866], [-3.227, 8.702, 21.886], [-2.193, 3.819, 21.877], [-7.964, 9.547, 21.902], [-0.146, 1.766, 21.87], [-5.903, 7.51, 21.903], [-4.384, 6.012, 23.613], [-10.196, 11.815, 23.526], [-1.01, 6.532, 23.601], [-6.851, 12.297, 23.536], [0.188, 3.381, 24.175], [-5.612, 9.13, 24.205], [2.119, 5.316, 24.194], [-3.68, 11.069, 24.19], [-2.863, 8.364, 24.549], [-8.682, 14.175, 24.496], [-2.518, 4.191, 24.566], [-8.355, 9.928, 24.516]]}, "structure_relaxed_in_r2scan": {"lattice_angstrom": [[3.869, 3.869, 0.0], [-11.608, 11.608, 0.0], [-5.761, 2.799, 39.186]], "species": ["Ge", "Ge", "Ge", "Ge", "Hf", "Hf", "Hf", "Hf", "Hf", "Hf", "Hf", "Hf", "P", "P", "P", "Ge", "Hf", "Hf", "Hf", "Hf", "P", "P", "Al", "Al", "Al", "Al", "Al", "P", "P", "Al", "P", "P", "P", "P", "Al", "Al", "Al", "Al", "Al", "Al", "P", "P", "P", "P", "P", "P", "Al", "Al", "Al", "Al", "Al", "Al", "P", "P", "P", "P", "P", "P", "Al", "Al", "Al", "Al", "Al", "Al", "P", "P", "P", "P", "P", "P", "Al", "Al", "Al", "Al", "Al", "Al", "P", "P", "P", "P", "P", "P", "Al", "Al", "Al", "Al", "Al", "Al", "P", "P", "P", "P", "P", "P", "Al", "Al", "Al", "Al", "Al", "Al", "P", "P", "P", "P", "P", "P", "Al", "Al", "Al", "Al", "Al", "Al", "Hf", "P", "P", "P", "P", "P", "P", "Hf", "P", "Hf", "Hf", "Hf", "Hf", "Hf", "Ge", "Hf", "Ge", "Ge", "Hf", "Ge", "Hf", "Hf", "Hf", "Hf", "Hf", "Hf", "Hf", "Hf", "Hf", "Hf", "Ge", "Ge", "Ge", "Ge", "Ge", "Ge", "Ge", "Ge", "Hf", "Hf", "Hf", "Hf", "Hf", "Hf", "Hf", "Hf", "Ge", "Ge", "Hf", "Hf", "Hf", "Hf", "Ge", "Ge", "Hf", "Hf", "Hf", "Hf", "Hf", "Hf", "Hf", "Hf", "Ge", "Ge", "Ge", "Ge"], "cartesian_positions_angstrom": [[-9.731, 10.459, -13.153], [-3.959, 4.594, -13.271], [0.29, 4.249, -13.162], [-5.492, 10.024, -13.231], [1.105, 1.572, -12.792], [3.014, 3.549, -12.757], [-2.788, 9.218, -12.937], [-4.727, 7.301, -12.915], [-2.068, 2.803, -12.197], [-7.884, 8.534, -12.225], [-7.316, 11.918, -12.14], [-1.653, 6.019, -12.144], [-8.778, 13.53, -10.752], [-0.465, 1.376, -10.622], [-3.218, 7.666, -10.771], [-2.424, 10.791, -10.787], [-10.171, 11.072, -10.354], [-0.513, 8.79, -10.622], [0.848, 3.743, -10.475], [-5.021, 9.598, -10.461], [0.086, 6.269, -10.173], [-7.647, 10.188, -10.139], [-2.104, 5.873, -9.085], [-1.824, 2.13, -8.819], [-8.529, 13.568, -8.417], [-5.691, 12.378, -9.773], [-2.561, 9.877, -8.524], [-4.741, 11.052, -8.118], [-5.608, 7.891, -7.427], [-6.772, 9.947, -7.931], [-1.832, 7.804, -7.605], [1.847, 3.923, -7.646], [-9.81, 11.645, -7.732], [-1.854, 4.035, -7.503], [-3.64, 11.591, -6.074], [-7.952, 11.565, -6.269], [-3.815, 3.883, -6.17], [-3.697, 7.748, -6.127], [-0.019, 0.065, -6.23], [0.029, 3.876, -6.131], [-7.738, 9.673, -4.788], [-7.738, 13.542, -4.788], [-3.869, 5.804, -4.788], [-3.869, 9.673, -4.788], [0.0, 1.935, -4.788], [0.0, 5.804, -4.788], [-1.935, 9.673, -3.42], [-5.804, 9.673, -3.42], [1.935, 5.804, -3.42], [-1.935, 5.804, -3.42], [-5.804, 13.542, -3.42], [-9.673, 13.542, -3.42], [-5.804, 7.738, -2.052], [-5.804, 11.608, -2.052], [-1.935, 3.869, -2.052], [-1.935, 7.738, -2.052], [-9.673, 11.608, -2.052], [1.935, 3.869, -2.052], [-3.869, 3.869, -0.684], [-3.869, 7.738, -0.684], [0.0, 0.0, -0.684], [0.0, 3.869, -0.684], [-7.738, 7.738, -0.684], [-7.738, 11.608, -0.684], [-3.869, 5.804, 0.684], [-3.869, 9.673, 0.684], [0.0, 1.935, 0.684], [0.0, 5.804, 0.684], [-7.738, 9.673, 0.684], [-7.738, 13.542, 0.684], [1.935, 5.804, 2.052], [-1.935, 5.804, 2.052], [-5.804, 13.542, 2.052], [1.935, 1.935, 2.052], [-5.804, 5.804, 2.052], [-5.804, 9.673, 2.052], [-1.935, 3.869, 3.42], [-1.935, 7.738, 3.42], [-9.673, 11.608, 3.42], [1.935, 3.869, 3.42], [-5.804, 7.738, 3.42], [-5.804, 11.608, 3.42], [0.0, 0.0, 4.788], [0.0, 3.869, 4.788], [-7.738, 7.738, 4.788], [-7.738, 11.608, 4.788], [-3.869, 3.869, 4.788], [-3.869, 7.738, 4.788], [0.043, 1.943, 6.122], [0.018, 5.825, 6.159], [-7.727, 9.649, 6.179], [-7.744, 13.53, 6.163], [-3.869, 5.819, 6.149], [-3.897, 9.668, 6.196], [-5.793, 5.872, 7.518], [-1.867, 1.948, 7.484], [-5.81, 13.474, 7.535], [-1.933, 5.82, 7.509], [1.932, 1.964, 7.552], [-5.83, 9.612, 7.618], [-9.736, 11.586, 8.823], [-1.814, 3.891, 8.812], [-1.985, 7.798, 8.854], [-5.795, 11.541, 8.951], [1.987, 3.946, 8.918], [-5.845, 7.668, 9.115], [0.11, 7.134, 9.899], [0.034, 4.606, 10.082], [-7.811, 11.584, 10.183], [-7.706, 15.402, 10.321], [-4.046, 11.359, 10.609], [-3.906, 7.907, 10.543], [-5.433, 5.452, 10.943], [-8.449, 13.474, 11.405], [-8.121, 9.703, 11.477], [-3.83, 3.941, 12.174], [0.117, 1.001, 12.528], [-0.095, 4.697, 12.497], [-5.307, 7.306, 12.685], [-2.68, 6.295, 12.686], [-5.647, 11.219, 12.732], [-6.424, 13.792, 12.883], [-3.768, 9.521, 13.105], [1.807, 3.13, 13.207], [-1.736, 2.801, 13.246], [-7.074, 8.917, 13.65], [-2.377, 7.868, 14.97], [-0.369, 5.781, 14.91], [-2.992, 4.658, 14.987], [-8.193, 13.513, 15.069], [0.645, 0.725, 15.046], [-8.837, 10.45, 15.162], [-5.007, 6.638, 15.09], [-6.105, 11.592, 15.17], [-1.497, 3.051, 16.607], [-7.291, 8.891, 16.819], [1.816, 3.562, 16.618], [-3.973, 9.452, 16.623], [-8.561, 12.046, 17.409], [-2.713, 6.26, 17.304], [-6.624, 13.981, 17.415], [-0.776, 8.189, 17.252], [0.02, 5.45, 17.605], [-5.818, 11.253, 17.807], [0.32, 1.242, 17.686], [-5.445, 7.028, 17.725], [-8.762, 14.186, 19.176], [-2.885, 8.384, 19.139], [-2.56, 4.132, 19.134], [-8.36, 9.945, 19.227], [0.141, 3.365, 19.53], [-5.614, 9.131, 19.592], [2.07, 5.298, 19.538], [-3.676, 11.08, 19.585], [-10.244, 11.801, 20.176], [-4.375, 5.99, 20.174], [-1.044, 6.489, 20.097], [-6.872, 12.336, 20.212], [0.474, 4.977, 21.845], [-5.301, 10.748, 21.863], [2.498, 2.942, 21.844], [-3.223, 8.688, 21.857], [-2.235, 3.813, 21.85], [-7.979, 9.576, 21.866], [-0.189, 1.764, 21.844], [-5.934, 7.525, 21.858], [-4.387, 6.008, 23.551], [-10.215, 11.766, 23.484], [-1.049, 6.558, 23.537], [-6.911, 12.313, 23.482], [0.152, 3.379, 24.153], [-5.624, 9.13, 24.154], [2.071, 5.319, 24.175], [-3.686, 11.066, 24.146], [-2.894, 8.397, 24.538], [-8.751, 14.173, 24.488], [-2.53, 4.197, 24.558], [-8.355, 9.88, 24.514]]}}], "notes_on_the_results": {"notes": ["in cells 1 and 2 the two interfaces together are rich in the semiconductor's anions, as the search could choose among a face's endings and add atoms; a real contact with fewer to draw on could have another barrier", "in 1 of its 2 cells the two crystals have mixed, so the interface isn't abrupt: the barrier there is that of the mixed layer found, and not of the contact's own crystal and face, and the interface energy includes the heat of that reaction, as far as this thin cell and short search let it go", "the search could add or remove atoms at the chemical potentials given, as if from a reservoir, and the interface energy includes what that gained; had the two crystals been their only source, with pure elements left over, the same cells would give 1.49 J/m², or less if those elements reacted in turn"]}, "run_times": ["structure search with the learned potential PET-MAD, 3 runs (177 to 179 atoms): 847 to 899 s each on 16 vCPUs (AMD EPYC).", "r²SCAN relaxation in our DFT code, 2 runs (177 to 178 atoms): 399 to 494 s each on 16 vCPUs (AMD EPYC, Intel Xeon).", "r²SCAN single point in our DFT code (177 atoms): 1,115 s on 16 vCPUs (AMD EPYC).", "r²SCAN single point in our DFT code (178 atoms): 411 s on 16 vCPUs (Intel Xeon)."]}